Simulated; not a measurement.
{"formula": "BaPdTe", "space_group": "I4_1md", "property": "point defect", "of": {"defect": "Pd vacancy"}, "method": {"name": "HSE06 supercell at one k-point, with the atoms held where r²SCAN+rVV10 left them after a search in PBEsol, and corrected for its size", "program": "VASP 6.6.1, with our DFT code for the band gap and the permittivities, and pydefect 0.10.1 for the correction"}, "notes": ["Charges from +2 to −2 were calculated, in a supercell of 54 atoms whose images lie 12.8 Å apart. There, at one mean-value k-point, away from Γ, VASP relaxed 13 defect structures with PBEsol, and then, with r²SCAN+rVV10, the best at each charge that the defect held. A relaxation stops, often at its first step in the second functional, once it is predicted to gain under 4 meV more in the first or 8 meV in the second, and that gain is counted. One that runs out of steps may have up to 50 meV left. The size correction (after Kumagai and Oba) uses a static permittivity of 16.5 to 17.1 by axis.", "VASP then ran HSE06 on one of the defect's structures and on the perfect cell, with the atoms held. Those are the states that were stable in r²SCAN or might become so, and the hybrid hasn't tested any other charge. The valence-band top is the perfect cell's highest level, moved by r²SCAN's step from its k-point to the true top, and the gap of 1.1 eV is HSE06's by our DFT code. These values leave out spin–orbit coupling, which hardly changes the ground state's gap.", "The remaining notes are on the crystal's structure and ground state.", "Without spin–orbit coupling, a narrow gap in r²SCAN+rVV10 of a compound of Sb, Te, Hg or Tl can be too wide as well as too narrow."], "caution": "Some of these results are doubtful; see the notes after them.", "values": {"host_band_gap_eV": 1.07, "stable_charges": [0], "further_charges_may_be_stable": true, "transition_levels": []}, "structure": {"cell": {"a": 4.625, "c": 16.292}, "sites": [["Ba", "4a", 0, 0, 0], ["Pd", "4a", 0, 0, 0.4178], ["Te", "4a", 0, 0, 0.584]], "relaxed_in": "r²SCAN+rVV10", "starting_structure": "a calculated one from the Alexandria database"}, "ground_state": {"method": "r²SCAN+rVV10", "program": "our DFT code", "energy_above_hull_meV_per_atom": 60, "magnetic_order": "none"}, "notes_on_the_results": {"notes": ["The defect is neutral at every Fermi level, with no level found in the gap. No positive state was found to be stable in the gap. No negative state was found to be stable in the gap.", "Counting from the valence-band top, the study from r²SCAN+rVV10's energies, in the same gap, has no level in the gap.", "At a charge of 0, its 3 nearest Te (at first 2.69 Å away) move about 0.05 Å inwards.", "The study in r²SCAN has these doubts, which the hybrid hasn't tested. Two or more of the vacancy's holes can bond the anions around it in many ways, and the search began from few of those. In our tests on cations' vacancies a wider one lowered some states by over 1 eV, and changed the stable charges of 25 of 38, mostly by adding a positive one low in the gap. So at the charges that hold that many holes the energy may be too high, and a stable charge or a level may be missing or wrong.", "The remaining notes are on the crystal's structure and ground state.", "Another structure of this formula, one from Alexandria in space group P6_3/mmc, lies 11 meV per atom below the crystal."], "on_the_method": {"known_error": "This sort of defect wasn't checked systematically, but donors' levels deeper than 0.1 eV were 0.3 eV from measured ones on average, and anion vacancies' 0.5 eV."}}, "run_times": {"this_property": ["Our DFT code, r²SCAN single point, 2 runs (6 atoms): 8 s (75 k-points) and 12 s (243 k-points) on 4 vCPUs (AMD EPYC).", "Our DFT code, r²SCAN single point with band energies, 3 runs (6 atoms, 147 k-points): from 10 s (bands at 9 k-points) to 23 s (bands at 87 k-points) on 4 vCPUs, summing to 43 s.", "Our DFT code, HSE06 single point with band energies (6 atoms, 147 k-points, bands at 5 k-points): 2.5 min on 16 vCPUs (AMD EPYC).", "Our DFT code, HSE06 single point (6 atoms, 147 k-points): 64 s on 16 vCPUs (Intel Xeon).", "Our DFT code, r²SCAN DFPT Γ-point phonons, permittivity and Born charges with their ground state (6 atoms, 243 k-points, further k-points of its own for the field's response): 82 s on 16 vCPUs (AMD EPYC).", "pydefect, finite-size charge corrections, 10 runs: 2 to 3 s each on 4 vCPUs (AMD EPYC), summing to 25 s.", "Its runs, timed or not, include those on the perfect crystal, and the semilocal search for the defect's structures."]}}